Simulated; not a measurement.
{"formula": "YPO4", "space_group": "I4_1/amd", "property": "Seebeck coefficient against doping and temperature", "of": {"carriers": "holes"}, "method": {"name": "Boltzmann equation at a constant relaxation time, on r²SCAN's bands with spin–orbit coupling", "program": "The DFT code and BoltzTraP2 26.3.1"}, "notes": ["BoltzTraP2 interpolated the bands from 167 k-points that symmetry leaves distinct, and misses further points near the edges by about 2 meV.", "Each mass is that of one parabolic band with as many holes and the same conductivity or Seebeck coefficient.", "The values without an axis are for grains of all orientations side by side.", "While one sign of carrier conducts, the coefficient depends on how the relaxation time changes with energy, and not on its length. The second set of values has scattering in proportion to the density of states, which in doped crystals missed measurements by more, nearly always falling short, and sometimes had the wrong sign.", "Doping only moves the Fermi level in the static crystal's bands, which is crude at 10²¹ per cm³. Phonon drag and polarons are left out, and whether the crystal can be so doped or so heated isn't calculated.", "The remaining notes are on the crystal's structure and ground state.", "The gap in r²SCAN is typically 20 to 30% too narrow, by our tests."], "caution": "Some of these results are doubtful; see the notes after them.", "structure": {"origin_choice": 2, "cell": {"a": 6.904, "c": 6.026}, "sites": [["Y", "4a", 0, 0.75, 0.125], ["P", "4b", 0, 0.25, 0.375], ["O", "16h", 0, 0.0754, 0.2157]], "relaxed_in": "r²SCAN", "starting_structure": "a measured one from the Crystallography Open Database"}, "values": {"net_doping_per_cm3": [1e+18, 1e+19, 1e+20, 1e+21], "seebeck_coefficient_microvolt_per_K": {"300 K": [670, 472, 278, 125], "600 K": [801, 603, 407, 228], "900 K": [865, 667, 469, 278]}, "seebeck_coefficient_with_scattering_by_density_of_states_microvolt_per_K": {"300 K": [614, 417, 223, 55], "600 K": [709, 511, 315, 136], "900 K": [781, 583, 386, 201]}, "seebeck_coefficient_by_axis_microvolt_per_K": {"a": {"300 K": [663, 465, 271, 115], "600 K": [785, 586, 390, 212], "900 K": [850, 652, 454, 263]}, "c": {"300 K": [722, 525, 329, 170], "600 K": [865, 666, 469, 279], "900 K": [909, 710, 512, 314]}}, "conductivity_over_relaxation_time_1e18_per_ohm_m_s": {"300 K": [0.0092, 0.092, 0.91, 8.5], "600 K": [0.0084, 0.084, 0.84, 8.2], "900 K": [0.0079, 0.079, 0.79, 7.7]}, "conductivity_over_relaxation_time_by_axis_1e18_per_ohm_m_s": {"a": {"300 K": [0.012, 0.12, 1.2, 10], "600 K": [0.01, 0.1, 1.0, 9.3], "900 K": [0.0087, 0.087, 0.87, 8.4]}, "c": {"300 K": [0.0034, 0.034, 0.35, 4.5], "600 K": [0.0051, 0.051, 0.52, 5.8], "900 K": [0.0062, 0.062, 0.62, 6.5]}}, "fermi_level_below_the_valence_band_top_eV": {"300 K": [-0.14, -0.08, -0.02, 0.08], "600 K": [-0.34, -0.22, -0.1, 0.04], "900 K": [-0.57, -0.39, -0.21, -0.02]}, "conductivity_mass_in_electron_masses": {"300 K": [3.1, 3.1, 3.1, 3.3], "600 K": [3.3, 3.3, 3.4, 3.5], "900 K": [3.6, 3.6, 3.6, 3.6]}, "seebeck_mass_in_electron_masses": {"300 K": [3.9, 3.9, 4.0, 4.7], "600 K": [5.4, 5.4, 5.5, 6.1], "900 K": [5.9, 5.9, 6.0, 6.1]}, "highest_power_factor_over_relaxation_time_1e10_W_per_m_K2_s": {"300 K": 13, "600 K": 42, "900 K": 60}, "doping_at_that_power_factor_per_cm3": {"300 K": 1e+21, "600 K": 1e+21, "900 K": 1e+21}, "seebeck_coefficient_at_that_power_factor_microvolt_per_K": {"300 K": 125, "600 K": 228, "900 K": 278}, "gap_of_these_bands_eV": 6.59}, "ground_state": {"method": "r²SCAN", "program": "dft", "energy_above_hull_meV_per_atom": 0, "magnetic_order": "none"}, "notes_on_the_results": {"notes": ["The bands have a gap of 6.59 eV, against a gap of 6.59 eV without spin–orbit coupling.", "Within 0.3 eV of their top, the valence bands have maxima at Γ (one valley), at a point near k = (0, 0, 0.4) (2 valleys, 0.16 eV lower) and at a point near k = (0, 0, 0.43) (2 valleys, 0.17 eV lower). Here k is in the reciprocal axes of the conventional cell. Valleys with a barrier of under 15 meV between them count as one.", "The highest power factor is sought among the dopings of 10¹⁷ to 10²¹ per cm³ that give the coefficient the carriers' own sign, and leave the Fermi level within 0.5 eV of the gap. At 300, 600 and 900 K it is still rising at one of those limits.", "The remaining notes are on the crystal's structure and ground state.", "Learned potentials relaxed some other structures of this formula and put them higher, and DFT didn't calculate them, so one may still be lower."], "on_the_method": {"known_error": "In our only tests with gaps over 1 eV in r²SCAN, on three oxides and TiCoSb, whose gaps reach 2.2 eV, it fell short of all 14 measured coefficients, typically by a third."}}, "run_times": {"this_property": ["r²SCAN+SOC single point with band energies, 3 runs (12 atoms, 4×4×4 k-mesh): from 7 s (bands at 18 k-points) to 19 s (bands at 153 k-points) on 16 vCPUs (AMD EPYC), summing to 35 s.", "BoltzTraP2, band interpolation and Boltzmann transport (12 atoms, 11 bands, 167 irreducible k-points): 8 s on 4 vCPUs (Intel Xeon).", "BoltzTraP2, band interpolation and search for valleys (12 atoms, 11 bands, 167 irreducible k-points): 3 s on 4 vCPUs (Intel Xeon).", "Together these used 10 vCPU-minutes."]}}